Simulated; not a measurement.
{"formula": "CuFe2H2As2O10", "space_group": "P-1", "property": "Bader charges", "method": {"name": "r²SCAN+U (U = 3 eV on Cu and 2.5 eV on Fe), with Bader's analysis of the density", "program": "our DFT code", "known_error": "In our tests on over 100 crystals, our DFT code's and VASP's mean charges of an element differed by 0.01 e in the median, and by about 0.3 e at most, in perchlorates, where our DFT code's match a calculation with all the electrons."}, "notes": ["Sites are numbered by element in the order of the structure's list, and are given only where an element's atoms differ by 0.05 e or more.", "A Bader charge is not an oxidation state: in a salt it's usually smaller, and in an alloy it also counts how the atoms share the space.", "Our own script averages the atoms' charges, and gives any maximum of the density on a bond between two like atoms of a non-metal or metalloid to those atoms.", "The remaining notes are on the crystal's structure and ground state.", "A crystal with this formula and space group has been made, but this one began from another, predicted structure, and needn't have the same arrangement of atoms.", "In our tests on ten oxides and oxychlorides of divalent Cu, the gap in r²SCAN with a U missed measured ones by 0.4 eV on average, and was from 1.0 too narrow to 0.4 too wide.", "r²SCAN+U can choose the wrong magnetic order, or give one to a crystal that really has none.", "Where Cu is beyond divalent, the gap and the moments can be false: r²SCAN with a U gave both to LaCuO₃, whose films are paramagnetic metals (Wang et al., arXiv:2504.07369, 2025)."], "caution": "The crystal's structure or ground state is in some doubt; see the notes after the results.", "values": {"mean_charges_e": {"Cu": 1.28, "Fe": 1.95, "H": 0.64, "As": 2.84, "O": -1.21}, "charges_of_unlike_sites_e": {"O1": -1.22, "O2": -1.14, "O3": -1.24, "O4": -1.23, "O5": -1.23}, "mean_basin_volumes_Å3": {"Cu": 9.3, "Fe": 8.0, "H": 1.8, "As": 7.8, "O": 14.3}}, "structure": {"cell": {"a": 5.1, "b": 5.318, "c": 7.73, "alpha": 104.01, "beta": 105.86, "gamma": 101.38}, "sites": [["Cu", "1a", 0, 0, 0], ["Fe", "2i", 0.1845, 0.5988, 0.1932], ["H", "2i", 0.2392, 0.3494, 0.6295], ["As", "2i", 0.2927, 0.7916, 0.6741], ["O", "2i", 0.0287, 0.7534, 0.7661], ["O", "2i", 0.14, 0.3303, 0.9583], ["O", "2i", 0.1572, 0.7855, 0.4493], ["O", "2i", 0.4132, 0.5001, 0.6709], ["O", "2i", 0.4312, 0.9447, 0.1919]], "relaxed_in": "r²SCAN+U (U = 3 eV on Cu and 2.5 eV on Fe)", "starting_structure": "a calculated one from the Alexandria database"}, "ground_state": {"method": "r²SCAN+U", "program": "our DFT code", "energy_above_hull_meV_per_atom": 86, "magnetic_order": "antiferromagnetic"}, "notes_on_the_results": {"notes": ["The remaining notes are on the crystal's structure and ground state.", "The crystal lies 86 meV per atom above another structure of this formula, one from our own calculations in space group P-1 too but with its atoms arranged differently."]}, "run_times": {"this_property": ["Our DFT code, r²SCAN+U single point with Bader charges (34 atoms, 144 k-points, spin-polarised): 3.8 min on 16 vCPUs (Intel Xeon)."]}}